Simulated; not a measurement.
{"material": "amorphous SiO₂/largely crystalline HfO₂ with an oxide layer of 50% Pr and 50% W", "family": "dipole layers between amorphous silica and largely crystalline hafnia", "design": {"dopant": "Pr", "codopant": "W", "share": 50}, "added_cations_1e14_per_cm2": {"Pr": 3.63, "W": 3.63}, "method": "Learned potentials made this structure. NEP89 quenched the two films, and PET-MAD relaxed them, and then, with every mass set to 25 u, melted the middle of the stack at 5000 K, held it at 3200 K for 4.5 ps, cooled it to 1400 K in 9 ps and then to 100 K, and relaxed it. r²SCAN in our DFT code at 500 eV (PAW, Γ point, dipole correction) then relaxed it for up to 12 steps, towards 0.12 eV/Å. Atoms tagged 0 stayed where the potentials put them, and those tagged 2 moved as one body. The undoped stacks' and crystalline oxides' values were calculated beforehand in our DFT code, with the same PAW files. A threshold shift is the vacuum step of a blank, which is the same stack with a layer of HfO₂, less this stack's. The learned potential is poor for open 4f shells, so it melted La in place of Pr, and only the DFT relaxation tells the two apart. There Pr is trivalent, with its 4f electrons held in the core, so their levels are left out of the gap.", "check_against_measurements": "This method missed its check: for six elements, differences between mean shifts were 0.32 V off, where 0.25 was allowed and predicting no change gives 0.44. That supports a large change's direction, and not its size. The other quantities are unchecked. No measured shift was compared for Pr. No measured shift was compared for W.", "limits": "There is no silicon channel, gate metal or fixed charge, and the layer was put at the interface by hand. The potentials have no explicit long-range electrostatics. PET-MAD's energies favour large dipoles more than r²SCAN's do, so it probably exaggerates differences between layers. The slab's free faces can set its gap. The melt's height is fixed by an assumed volume for each oxide, which the added thickness mostly repeats.", "note": "This is one small glass. Its step scatters from glass to glass by 0.6 to 1.2 V, depending on the layer, so only the mean of many is a prediction. A state's shares are as our DFT code divides it among the atoms, and another division would give other shares.", "caution": "Some of these results are doubtful; see the notes after them.", "zero_of_the_shifts": "The blank only adds HfO₂ to HfO₂, which should shift nothing, yet its vacuum step lies 0.26 ± 0.05 V from that of the stack with no layer, for an unknown cause. So the zero of these shifts is unsure by about that much, and those from the blank were mostly more negative than the measured ones.", "threshold_shift_of_all_cells_V": {"mean": -0.408, "standard_error": 0.081, "cells": 127, "mean_from_the_stack_with_no_layer": -0.145}, "r2SCAN": {"vacuum_step_hafnia_less_silica_eV": -0.328, "slab_gap_eV": 2.922, "highest_filled_state_shares": {"O": 0.95, "Si": 0.0, "Hf": 0.05, "W": 0.0, "Pr": 0.0}, "lowest_empty_state_shares": {"O": 0.42, "Si": 0.0, "Hf": 0.0, "W": 0.53, "Pr": 0.04}, "threshold_shift_V": -0.726, "largest_force_left_eV_per_angstrom": 0.065, "dopants": {"Pr": {"effective_coordination_number": 5.4, "oxygen_bond_angstrom": 2.423, "share_of_its_oxygens_on_Si": 0.17, "share_of_its_oxygens_on_Hf": 0.44}, "W": {"effective_coordination_number": 4.24, "oxygen_bond_angstrom": 1.809, "share_of_its_oxygens_on_Si": 0.12, "share_of_its_oxygens_on_Hf": 0.35}}, "Si_O_Si_bridges": 46, "oxygens_on_one_Si": 4, "O_O_bonds": 0}, "structure_from_the_learned_potentials": {"cell_angstrom": [10.5, 10.5, 30.0], "elements": "O Si O O O Si Si Si Si O O Si O O Si O O Si O O O Si O O O O O Si Si Si O O O O O Si O Si O Si O O O Si Si O O O Si Si O O Si O Si O O O O O O Si O O Si O O O O O O Si Hf O O Hf O Hf O Hf O O Hf O Hf O O O O O Hf Hf Hf O O Hf O O O Hf O Hf O Hf O O O O Hf Hf Hf Hf O Hf O O O Hf O O O O O Hf O Hf O O O O Hf O O O O Hf O O O O O Hf O O O O W O O Pr O O O O O O Pr O W O O O Pr W Pr O W O O O", "tags": "00010110100001111010110111100011010001011100000110011110100001100101011122221121112222111111222122112222111122111222211221212211111221112122221111111111111111111111111111", "positions_angstrom": [[9.705, 2.914, 5.283], [5.353, 4.503, 6.694], [2.316, 9.972, 5.808], [6.16, 3.529, 10.51], [0.91, 6.389, 7.624], [9.218, 6.266, 11.876], [5.823, 9.056, 10.927], [0.956, 6.766, 6.025], [1.604, 7.089, 11.642], [6.154, 0.969, 7.89], [7.594, 1.298, 5.722], [10.492, 2.656, 8.434], [0.578, 3.699, 7.338], [7.02, 8.537, 9.982], [4.824, 2.669, 10.808], [1.544, 7.28, 10.029], [2.447, 10.157, 10.217], [9.18, 1.547, 6.06], [4.321, 8.464, 11.038], [6.654, 5.392, 6.315], [1.048, 3.662, 11.694], [3.136, 9.501, 11.559], [1.204, 1.643, 8.812], [0.676, 0.261, 13.185], [8.209, 7.133, 12.832], [5.55, 10.45, 10.188], [9.106, 4.639, 11.974], [7.882, 5.614, 7.32], [3.874, 9.891, 6.345], [2.011, 6.292, 8.81], [0.182, 6.754, 12.31], [6.395, 6.122, 10.043], [5.508, 2.968, 6.177], [2.561, 5.823, 11.955], [10.183, 0.298, 5.71], [0.75, 9.684, 6.274], [4.953, 0.424, 5.642], [7.604, 7.124, 9.569], [9.308, 1.839, 7.658], [2.339, 4.444, 11.124], [10.46, 10.477, 10.459], [3.64, 3.563, 11.411], [0.666, 5.363, 5.202], [6.073, 1.426, 6.324], [3.725, 6.947, 6.507], [9.153, 5.271, 6.476], [5.13, 4.514, 8.315], [2.183, 4.837, 9.539], [9.979, 3.369, 11.369], [10.303, 4.247, 6.017], [4.221, 5.457, 6.05], [9.877, 3.354, 9.751], [1.119, 0.066, 9.308], [8.913, 9.78, 12.371], [6.32, 4.646, 9.393], [3.804, 10.355, 7.909], [3.402, 1.606, 14.749], [2.442, 7.147, 5.571], [4.506, 8.368, 6.27], [0.769, 9.697, 7.907], [0.193, 8.203, 5.808], [7.896, 8.745, 13.03], [4.412, 8.786, 15.352], [7.91, 7.113, 7.971], [4.909, 0.551, 8.859], [2.102, 8.462, 12.325], [7.689, 4.542, 8.542], [4.271, 1.915, 9.503], [3.37, 6.848, 8.103], [3.62, 10.447, 12.771], [8.958, 6.732, 10.348], [10.088, 0.375, 12.022], [0.843, 6.488, 24.36], [0.834, 2.486, 22.792], [0.842, 5.011, 22.976], [4.341, 1.234, 24.372], [0.789, 0.525, 19.258], [2.668, 10.176, 19.111], [2.592, 5.338, 24.792], [0.834, 2.072, 20.698], [4.443, 0.935, 18.951], [1.779, 7.78, 16.189], [6.09, 3.897, 23.266], [6.092, 0.086, 24.798], [0.839, 1.231, 24.372], [7.838, 10.265, 22.978], [6.022, 1.049, 20.989], [2.626, 3.579, 21.157], [9.942, 9.006, 17.521], [9.635, 6.351, 20.844], [6.098, 4.872, 19.382], [4.336, 2.199, 20.703], [7.841, 6.487, 24.363], [4.337, 7.735, 22.784], [0.841, 10.266, 22.97], [9.524, 4.78, 19.506], [2.589, 2.528, 24.746], [7.836, 2.487, 22.786], [7.775, 3.602, 19.243], [9.35, 10.303, 19.188], [6.093, 7.777, 24.74], [7.84, 1.236, 24.37], [4.342, 10.262, 22.983], [2.591, 3.896, 23.27], [9.552, 3.615, 21.155], [6.256, 9.921, 17.186], [2.646, 1.063, 20.745], [2.762, 4.752, 17.354], [6.09, 9.149, 23.268], [9.59, 9.152, 23.256], [6.044, 10.128, 19.457], [2.572, 4.774, 19.436], [9.712, 8.914, 20.885], [4.341, 6.482, 24.367], [2.584, 7.78, 24.737], [9.583, 2.532, 24.748], [7.836, 7.737, 22.777], [0.883, 7.568, 20.648], [2.472, 6.299, 20.793], [9.592, 5.342, 24.79], [4.34, 5.011, 22.977], [4.283, 6.116, 19.11], [9.591, 7.782, 24.727], [4.297, 7.532, 20.66], [4.337, 2.483, 22.787], [2.589, 9.148, 23.262], [6.008, 8.876, 21.122], [0.575, 6.193, 18.751], [7.899, 6.054, 18.942], [4.375, 8.801, 19.054], [7.873, 7.465, 20.591], [9.592, 0.088, 24.788], [6.091, 5.336, 24.791], [9.485, 1.127, 20.819], [9.751, 6.601, 16.384], [7.743, 2.215, 20.701], [2.586, 0.085, 24.791], [7.739, 8.875, 19.198], [7.84, 5.014, 22.975], [0.843, 7.736, 22.774], [6.088, 2.528, 24.741], [9.589, 3.899, 23.271], [6.033, 3.632, 21.113], [2.603, 8.865, 21.116], [5.36, 1.788, 12.064], [8.846, 3.035, 15.208], [0.428, 7.537, 17.349], [1.529, 8.407, 18.858], [6.418, 9.054, 12.426], [2.122, 10.054, 14.784], [5.607, 3.008, 14.551], [7.64, 0.884, 19.115], [4.271, 3.546, 19.175], [5.859, 4.875, 17.291], [9.479, 1.158, 17.349], [6.118, 6.381, 20.779], [3.444, 2.434, 17.038], [1.155, 2.485, 16.023], [9.96, 2.635, 16.519], [9.524, 1.934, 11.961], [2.607, 0.239, 17.141], [7.735, 8.965, 14.63], [4.084, 6.55, 16.899], [6.15, 9.048, 15.689], [7.782, 5.233, 16.247], [5.956, 0.296, 14.595], [4.967, 1.557, 13.847], [6.392, 7.32, 16.187], [9.599, 4.159, 17.451], [0.868, 3.542, 19.286]]}, "structure_after_r2SCAN": {"cell_angstrom": [10.5, 10.5, 30.0], "elements": "O Si O O O Si Si Si Si O O Si O O Si O O Si O O O Si O O O O O Si Si Si O O O O O Si O Si O Si O O O Si Si O O O Si Si O O Si O Si O O O O O O Si O O Si O O O O O O Si Hf O O Hf O Hf O Hf O O Hf O Hf O O O O O Hf Hf Hf O O Hf O O O Hf O Hf O Hf O O O O Hf Hf Hf Hf O Hf O O O Hf O O O O O Hf O Hf O O O O Hf O O O O Hf O O O O O Hf O O O O W O O Pr O O O O O O Pr O W O O O Pr W Pr O W O O O", "tags": "00010110100001111010110111100011010001011100000110011110100001100101011122221121112222111111222122112222111122111222211221212211111221112122221111111111111111111111111111", "positions_angstrom": [[9.705, 2.914, 5.283], [5.353, 4.503, 6.694], [2.316, 9.972, 5.808], [6.142, 3.526, 10.513], [0.91, 6.389, 7.624], [9.181, 6.258, 11.856], [5.732, 8.996, 10.87], [0.956, 6.766, 6.025], [1.568, 7.052, 11.636], [6.154, 0.969, 7.89], [7.594, 1.298, 5.722], [10.492, 2.656, 8.434], [0.578, 3.699, 7.338], [6.972, 8.527, 9.952], [4.815, 2.65, 10.814], [1.52, 7.261, 10.026], [2.33, 10.131, 10.183], [9.18, 1.547, 6.06], [4.216, 8.433, 10.897], [6.654, 5.392, 6.315], [1.011, 3.626, 11.67], [3.059, 9.472, 11.479], [1.204, 1.643, 8.812], [0.503, 0.142, 13.026], [8.148, 7.112, 12.774], [5.515, 10.426, 10.184], [9.073, 4.633, 11.934], [7.882, 5.614, 7.32], [3.874, 9.891, 6.345], [2.011, 6.292, 8.81], [0.145, 6.738, 12.301], [6.396, 6.112, 10.043], [5.508, 2.968, 6.177], [2.519, 5.785, 11.958], [10.183, 0.298, 5.71], [0.75, 9.684, 6.274], [4.953, 0.424, 5.642], [7.596, 7.126, 9.564], [9.308, 1.839, 7.658], [2.307, 4.409, 11.111], [10.296, 10.471, 10.352], [3.612, 3.539, 11.4], [0.666, 5.363, 5.202], [6.073, 1.426, 6.324], [3.725, 6.947, 6.507], [9.153, 5.271, 6.476], [5.13, 4.514, 8.315], [2.172, 4.832, 9.53], [9.934, 3.355, 11.344], [10.303, 4.247, 6.017], [4.221, 5.457, 6.05], [9.866, 3.378, 9.723], [1.031, 0.07, 9.294], [8.674, 9.793, 12.278], [6.319, 4.636, 9.397], [3.804, 10.355, 7.909], [3.107, 1.408, 14.648], [2.442, 7.147, 5.571], [4.506, 8.368, 6.27], [0.769, 9.697, 7.907], [0.193, 8.203, 5.808], [7.749, 8.7, 12.994], [3.992, 8.617, 14.928], [7.91, 7.113, 7.971], [4.909, 0.551, 8.859], [2.083, 8.421, 12.303], [7.689, 4.542, 8.542], [4.272, 1.915, 9.49], [3.37, 6.848, 8.103], [3.544, 10.469, 12.626], [8.958, 6.738, 10.324], [9.899, 0.339, 11.919], [0.154, 6.23, 23.998], [0.146, 2.228, 22.43], [0.154, 4.754, 22.614], [3.652, 0.976, 24.01], [0.111, 0.225, 18.943], [1.993, 9.914, 18.795], [1.904, 5.08, 24.43], [0.15, 1.811, 20.339], [3.764, 0.679, 18.612], [1.194, 7.58, 15.84], [5.401, 3.64, 22.904], [5.404, -0.172, 24.436], [0.15, 0.973, 24.01], [7.15, 10.007, 22.616], [5.346, 0.801, 20.646], [1.937, 3.335, 20.791], [9.287, 8.683, 17.229], [8.97, 6.079, 20.495], [5.421, 4.642, 19.05], [3.655, 1.955, 20.349], [7.152, 6.229, 24.001], [3.649, 7.477, 22.422], [0.152, 10.008, 22.608], [8.848, 4.522, 19.145], [1.901, 2.27, 24.384], [7.147, 2.23, 22.424], [7.09, 3.354, 18.872], [8.663, 10.05, 18.831], [5.404, 7.52, 24.378], [7.151, 0.978, 24.008], [3.653, 10.005, 22.621], [1.902, 3.638, 22.908], [8.889, 3.347, 20.779], [5.679, 9.526, 16.929], [1.969, 0.82, 20.401], [2.096, 4.64, 17.019], [5.402, 8.891, 22.906], [8.901, 8.894, 22.894], [5.366, 9.879, 19.125], [1.883, 4.568, 19.095], [9.045, 8.654, 20.54], [3.653, 6.224, 24.005], [1.896, 7.522, 24.375], [8.894, 2.274, 24.386], [7.148, 7.479, 22.415], [0.198, 7.326, 20.285], [1.768, 6.055, 20.471], [8.903, 5.085, 24.428], [3.651, 4.753, 22.615], [3.606, 5.86, 18.842], [8.902, 7.525, 24.365], [3.617, 7.296, 20.322], [3.649, 2.226, 22.425], [1.901, 8.891, 22.9], [5.29, 8.631, 20.77], [-0.108, 5.936, 18.402], [7.235, 5.799, 18.589], [3.713, 8.515, 18.661], [7.221, 7.195, 20.251], [8.903, -0.17, 24.426], [5.402, 5.078, 24.429], [8.789, 0.869, 20.447], [9.155, 6.32, 15.988], [7.056, 1.96, 20.332], [1.897, -0.172, 24.429], [7.073, 8.626, 18.9], [7.152, 4.757, 22.613], [0.154, 7.479, 22.412], [5.399, 2.271, 24.379], [8.9, 3.642, 22.909], [5.341, 3.38, 20.747], [1.929, 8.628, 20.746], [5.321, 1.75, 12.045], [8.235, 2.771, 14.835], [-0.192, 7.255, 16.976], [0.932, 8.104, 18.487], [6.241, 8.889, 12.393], [1.851, 9.8, 14.643], [5.278, 2.909, 14.504], [6.948, 0.639, 18.736], [3.578, 3.307, 18.811], [5.159, 4.731, 16.983], [8.863, 0.911, 16.997], [5.463, 6.138, 20.443], [2.702, 2.28, 16.785], [0.535, 2.327, 15.679], [9.329, 2.394, 16.164], [9.42, 1.927, 11.885], [1.914, 0.015, 16.847], [7.499, 8.877, 14.58], [3.494, 6.42, 16.648], [5.734, 8.806, 15.364], [7.121, 4.927, 15.92], [5.712, 0.19, 14.505], [4.699, 1.435, 13.77], [5.896, 7.028, 15.683], [8.922, 3.9, 17.101], [0.221, 3.244, 18.88]]}, "notes_on_the_results": {"known_limit": "Where our DFT code holds a lanthanide's 4f shell in the core, it uses pslibrary's PAW files with an added f projector. That projector was set by agreement with VASP, so a repeat in VASP isn't wholly independent. "}, "run_times": ["melt and quench of 2 cells with the learned potential PET-MAD, 64 runs (170 atoms): 2,576 to 5,684 s each on 4 vCPUs (AMD EPYC, Intel Xeon).", "r²SCAN relaxation in our DFT code, 128 runs (170 atoms): 158 to 1,750 s each on 16 vCPUs (AMD EPYC, Intel Xeon).", "HSE06 single point in our DFT code, 4 runs (170 atoms): 580 to 999 s each on 16 vCPUs (AMD EPYC, Intel Xeon)."]}